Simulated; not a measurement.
{"formula": "Ce4Y2O11", "space_group": "P-4m2", "property": "spin–orbit splittings at the band edges", "method": {"name": "r²SCAN with spin–orbit coupling", "program": "dft", "known_error": "In our tests on 11 semiconductors with no atom heavier than tellurium, r²SCAN's split-off energies were typically 5% under the measured ones (in Carrier and Wei, arXiv:cond-mat/0403409), while its gaps are usually too narrow, and its spin splittings have had only one test against measurement (Sakano et al., arXiv:1205.3005)."}, "notes": ["The bands, and so the gap, were made self-consistent with spin–orbit coupling, with no atom moved.", "The remaining notes are on the crystal's structure and ground state.", "The gap in r²SCAN is typically 20 to 30% too narrow, by our tests."], "values": {"r²SCAN_gap_without_the_coupling_eV": 2.16, "r²SCAN_gap_with_the_coupling_eV": 2.08, "valence_top_at": "X", "conduction_bottom_at": "X", "valence_spin_splitting_meV": 0, "valence_spin_splitting_coefficient_α_eV_Å": "under 0.05", "conduction_spin_splitting_meV": 1, "conduction_spin_splitting_coefficient_α_eV_Å": "under 0.05"}, "structure": {"cell": {"a": 3.836, "c": 16.219}, "sites": [["Ce", "2g", 0, 0.5, 0.0839], ["Ce", "2g", 0, 0.5, 0.7479], ["Y", "2g", 0, 0.5, 0.408], ["O", "1a", 0, 0, 0], ["O", "1b", 0.5, 0.5, 0], ["O", "1c", 0.5, 0.5, 0.5], ["O", "2e", 0, 0, 0.1723], ["O", "2e", 0, 0, 0.3481], ["O", "2f", 0.5, 0.5, 0.1639], ["O", "2f", 0.5, 0.5, 0.3269]], "relaxed_in": "r²SCAN", "starting_structure": "a calculated one from the Materials Project"}, "ground_state": {"method": "r²SCAN", "program": "dft", "energy_above_hull_meV_per_atom": 63, "magnetic_order": "none"}, "notes_on_the_results": {"notes": ["Without the coupling, neither edge is a threefold level that lies clear of the other bands, so no split-off energy is given.", "Spins at the valence edge: the band's two branches lie within 1 meV of each other. Near X they have no splitting that is linear in k, or one with a coefficient under 0.05 eV Å. The fit gives about 0.029, which is too small to be resolved here.", "Spins at the conduction edge: the band's two branches lie within 1 meV of each other. Near X they have no splitting that is linear in k, or one with a coefficient under 0.05 eV Å. The fit gives about 0.015, which is too small to be resolved here."]}, "run_times": {"this_property": ["r²SCAN+SOC single point with band energies (17 atoms, 36 k-points, with a search for the band edges over many further k-points): 49 s on 16 vCPUs (Intel Xeon)."]}}